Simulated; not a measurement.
{"formula": "Cs2TcI2Br4", "space_group": "I4/mmm", "property": "effective masses", "method": {"name": "r²SCAN+rVV10 without spin–orbit coupling or phonons, as the bare bands' conductivity masses, averaged over each edge's carriers at 300 K", "program": "The DFT code and BoltzTraP2 26.3.1"}, "notes": ["A carrier's mass is the harmonic mean over directions.", "The distance to the next band is the least at one k-point, among the states within 0.1 eV of the edge.", "Spin–orbit coupling on its heavy atoms can change the masses markedly.", "Spin–orbit coupling splits a degenerate valence top, and can make the holes' density-of-states mass lighter.", "The moments are held in their order, which a real crystal may have lost at 300 K. Another order, even of nearly the same energy, can halve or double a heavy mass.", "The remaining notes are on the crystal's structure and ground state.", "Without a U, the gap in r²SCAN+rVV10 of a compound with moments on an open d shell can be several times too narrow.", "With spin–orbit coupling a gap in r²SCAN+rVV10 is usually too narrow, so it needn't be nearer the real one than the gap without.", "r²SCAN+rVV10 can choose the wrong magnetic order, or give one to a crystal that really has none."], "caution": "Some of these results are doubtful; see the notes after them.", "structure": {"cell": {"a": 7.836, "c": 10.555}, "sites": [["Cs", "4d", 0, 0.5, 0.25], ["Tc", "2a", 0, 0, 0], ["I", "4e", 0, 0, 0.2597], ["Br", "8h", 0.2281, 0.2281, 0]], "relaxed_in": "r²SCAN+rVV10", "starting_structure": "a calculated one from the Alexandria database"}, "values": {"electron_mass_mₑ": 5.7, "electron_masses_by_direction_mₑ": {"in the ab plane": 4.5, "along c": 13}, "electron_density_of_states_mass_mₑ": 7.0, "effective_density_of_conduction_states_at_300_K_per_cm3": 4.6e+20, "distance_to_the_next_conduction_band_of_its_spin_eV": 0.0, "hole_mass_mₑ": 1.2, "hole_masses_by_direction_mₑ": {"in the ab plane": 1.7, "along c": 0.77}, "hole_density_of_states_mass_mₑ": 3.1, "effective_density_of_valence_states_at_300_K_per_cm3": 1.3e+20, "distance_to_the_next_valence_band_of_its_spin_eV": 0.0}, "ground_state": {"method": "r²SCAN+rVV10", "program": "dft", "energy_above_hull_meV_per_atom": 7, "magnetic_order": "antiferromagnetic"}, "notes_on_the_results": {"notes": ["Two bands of one spin meet at the valence top, to within 5 meV.", "The magnetic cell is twice as large as the crystal's primitive cell. That folds the bands, so the next band can be the same one, brought from another wavevector."], "on_the_method": {"known_error": "We have no test on magnets or on bands as narrow as its electrons', whose masses depend strongly on the functional, and whose real carriers often hop as small polarons."}}, "run_times": {"this_property": ["r²SCAN+rVV10 single point with band energies, 7 runs (18 atoms, 64 k-points, spin-polarised): from 19 s (bands at 1 k-point) to 2.2 min (bands at 248 k-points) on 16 vCPUs, summing to 8.4 min.", "BoltzTraP2, band interpolation and Boltzmann transport (18 atoms, 22 bands, 363 irreducible k-points): 10 s on 4 vCPUs (AMD EPYC).", "Together these used 2.3 vCPU-hours."]}}